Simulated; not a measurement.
{"formula": "CuFeBr4", "space_group": "I-4", "property": "magnetic ground state among collinear orders", "method": {"name": "r²SCAN+U+rVV10 (U = 2.5 eV on Fe)", "program": "dft", "known_error": "On oxides and halides with a U in our tests, it told rightly whether a magnet has a net moment or is an antiferromagnet in 158 of 184, missed measured ordered moments by 0.3 μB on average, and gave an order to 10 of 11 that really have none. Its competing phases and elements may have used any of our builds. Put on one zero, their energies agreed within 0.13 meV per atom in nine of ten, but about one magnetic run in fifty ended in another state."}, "notes": ["The moments are spins alone, and a site's is that within a sphere whose radius is about 0.4 of its atom's shortest bond.", "r²SCAN binds monovalent Cu in halides too weakly against divalent Cu and the metal, by 0.3 to 0.5 eV for each Cu atom in our tests against measurement. So it makes the real CuCl, CuBr and CuI unstable, and halides with less Cu too stable.", "In our tests on five chlorides and bromides, the gap in r²SCAN with a U was up to 1.5 eV too narrow."], "caution": "Some of these results are doubtful; see the notes after them.", "structure": {"cell": {"a": 5.586, "c": 10.676}, "sites": [["Cu", "2a", 0, 0, 0], ["Fe", "2c", 0, 0.5, 0.25], ["Br", "8g", 0.253, 0.2563, 0.1251]], "relaxed_in": "r²SCAN+U+rVV10 (U = 2.5 eV on Fe)", "starting_structure": "a calculated one from the Open Quantum Materials Database"}, "values": {"magnetic_order": "antiferromagnetic", "kind_of_order_is_decided_in_this_method": true, "net_moment_μB_per_formula_unit": 0.0, "site_moments_μB": {"Fe": [3.83, -3.83], "Br": [0.11, -0.11]}, "list_of_orders": [{"order": "the ground state's order (spins opposed in none of the Fe–Fe pairs at 5.59 Å and all at 6.64 Å)", "energy_meV_per_magnetic_atom": -8.1}, {"order": "spins opposed in half of the Fe–Fe pairs at 5.59 Å and half at 6.64 Å", "energy_meV_per_magnetic_atom": -7.3}, {"order": "spins opposed in all of the Fe–Fe pairs at 5.59 Å and half at 6.64 Å", "energy_meV_per_magnetic_atom": -3.2}, {"order": "parallel spins", "energy_meV_per_magnetic_atom": 0}]}, "ground_state": {"method": "r²SCAN+U+rVV10", "program": "dft", "energy_above_hull_meV_per_atom": 70}, "notes_on_the_results": {"notes": ["By their coarse meshes of k-points, the list's energies can be several meV off.", "Spins are parallel out to 5.59 Å, and opposed in all of the Fe–Fe pairs at 6.64 Å and in none at 7.90 Å. The spins form alternating (001) layers, 5.3 Å apart.", "This is the lowest state found from five collinear starts. The list's distances and energies, per Fe, are from rougher runs with fewer k-points, on the structure relaxed from parallel spins. With the full k-points, and relaxed only where that promised a gain, this state lies 8.0 meV per Fe below parallel spins. Relaxing this order promised next to no gain, so its structure is the one to which the parallel start relaxed. The list leaves out the state without moments, which lies at +3565."]}}